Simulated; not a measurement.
{"title": "On InF₃(01-12), one In atom takes 2 OH in exchange for the surface's halide", "sort": "ligand exchange", "process": "A model of a step in thermal atomic layer etching. Materials and reagents are varied systematically, so this pair needn't be a known or workable etch.", "surface": "InF₃(01-12). The reacting atom is one of the top In atoms, chosen for its low coordination. It starts with 6 F as neighbours, of which no F is terminal.", "notation": "Each energy is that of its equation's right side less the left, so it's negative where energy is released. What isn't in square brackets is a gas.", "series": [{"series": "On fluorides and fluorinated surfaces, a metal atom takes 2 OH in exchange for the surface's halide", "what_changes": "the surface", "here": "InF₃(01-12)"}, {"series": "On InF₃(01-12), one In atom takes 2 of an anionic ligand in exchange for the surface's halide", "what_changes": "the ligand", "here": "OH"}, {"series": "On InF₃(01-12), one In atom takes one OH after another", "what_changes": "their number", "here": 2}], "method": {"slab": "The slab was cut from the crystal, at r²SCAN+rVV10's lattice, as a stoichiometric and nonpolar one whose ending the learned potential PET-MAD chose. Both its sides were relaxed in r²SCAN+rVV10 before its lowest atoms were held. As it relaxed, the face rebuilt itself, so that its top octahedra share edges in pairs, and none has a terminal F. For this record DFT relaxed all but the 24 held atoms of the slab's 96 (In₂₄F₇₂), in a periodic cell of 11.46 by 11.74 Å at 61° (1.17 nm²) that is 30 Å high.", "dft": "Plane-wave PAW DFT in our DFT code, with a cutoff of 570 eV (around which the plane waves fade out), the Γ point alone, Gaussian smearing of 0.02 eV and a dipole correction. Each gas is one molecule in a box, at the same cutoff. Structures were converged on r²SCAN+rVV10's own forces, to 0.03 eV/Å unless a doubt says otherwise, by our optimiser, in which a learned potential only chooses the next point. Each energy is then a single point with a search for lower electronic states, magnetic ones included. The values in HSE06-D3(BJ), rev-vdW-DF2, RPBE and ωB97M-V are such single points on r²SCAN+rVV10's structures, and not those methods' own minima or saddles. RPBE has no dispersion term, so can put a state that dispersion binds, as it does a large adsorbed molecule, far too high.", "search": "Each changed surface was searched with the potential PET-MAD-S 1.6, learned from r²SCAN without spin, with D3(BJ) added, in 144 to 480 relaxations from random starts, short hot dynamics, ligands placed anew and hops of anions. Only forms in which every ligand is whole and bonded to the reacting atom, and no other metal atom has moved by over 1.6 Å, were counted. Those counts include a deeper search, from new starts and with more moves of anions, for the surface with 2 OH on its In atom and 2 F fewer and the surface without its In atom and 3 F. The vacancy was also searched without the limit on moves, which found nothing over 0.1 eV below the given form. More starts were then made from these states' forms and their relatives' (with other ligands, or more or fewer, on this slab or a like one), and most were first relaxed and ranked with a second learned potential. Such a start led DFT to the given form of [the surface without its In atom and 3 F]. This record's counts and times leave out that ranking, and the starts that weren't kept. Molecules' shapes and spins were searched with the learned potential OrbMol-v2. DFT relaxed the lowest one or few of each, and its own lowest is given. A lower form may exist.", "crystal": "The bulk crystal is InF₃ in the space group R-3c, relaxed in r²SCAN+rVV10, with a 5×5×5 mesh of k-points."}, "known_errors": ["This sort missed our check against the temperatures at which chlorosilanes and TiCl₄ begin to etch fluoride powders, which tests only an order. Over 17 cases, the energy of an atom's whole removal from one flat face in r²SCAN+rVV10 put 28 of 38 like pairs (74%) in the measured order, where the mark was 75% and chance gives 50%. Those cases rest on seven slabs, and no other ligand or sort of surface was tested.", "A search with twice the effort and another seed led DFT to a form of one of the changed surfaces over 0.1 eV lower in 11 of 46 repeated cases (by up to 1.33 eV). Those repeats were made without any deeper search. On halides, slabs with 1.5 to 2.1 times the atoms changed 12 cases' energies by 0.076 eV on average (2.1% of their mean size), and by at most 0.22. VASP, on the same structures and where it found the same total moments, changed 26 cases' energies by 0.035 eV on average (1.3% of their mean size), and by at most 0.18. A finer k-mesh changed 24 cases' energies by 0.007 eV on average (0.2% of their mean size), and by at most 0.08.", "With two or more ligands on the atom, one search alone can miss a far lower form. ", "Molecules and crystals passed our check of the changes between like cases, against measured or tabulated enthalpies, which include the vibrations that these energies lack. r²SCAN+rVV10's mean errors, with their shares of the enthalpies' mean size, were 0.17 eV (5%) for 19 sublimations of halides, 0.10 eV (9%) for 13 gaseous dimers and adducts, 0.31 eV (33%) for 9 gas reactions that each exchange two to four F for Cl (half of it from InF₃ alone) and 0.33 eV (35%) for 4 reactions that form gaseous acetylacetonates. In the first two groups its values mostly lie above the enthalpies. On r²SCAN+rVV10's structures the four shares were 4, 8, 50 and 52% in HSE06-D3(BJ); 11, 10, 39 and 46% in rev-vdW-DF2; 43, 42, 41 and 53% in RPBE; 4, 5, 35 and 24% in ωB97M-V.", "Energies are electronic ones, extrapolated to no smearing, with no zero-point, thermal or entropy terms and no spin–orbit coupling. They hold for this slab and coverage, and the slab's size wasn't varied for this case.", "These are differences between minima. No barrier was calculated, nor any decomposition of the ligands, and each gas is the one written molecule, though some would condense or form larger ones."], "values": [{"quantity": "energy to take up the last ligand from its acid", "definition": "[the surface with 1 OH on its In atom and 1 F fewer] + H₂O → [the surface with 2 OH on its In atom and 2 F fewer] + HF", "eV": {"r²SCAN+rVV10": 0.15, "HSE06-D3(BJ)": 0.13, "rev-vdW-DF2": 0.1, "RPBE": 0.26, "ωB97M-V": 0.14}, "agreement": "The 4 methods with dispersion agree on the sign, and span 0.05 eV, or 33% of r²SCAN+rVV10's value. RPBE, without dispersion, has the same sign as r²SCAN+rVV10."}, {"quantity": "energy for the atom to leave with its ligands", "definition": "[the surface with 2 OH on its In atom and 2 F fewer] → [the surface without its In atom and 3 F] + InF(OH)₂", "eV": {"r²SCAN+rVV10": 5.12, "HSE06-D3(BJ)": 4.68, "rev-vdW-DF2": 4.12, "RPBE": 2.45, "ωB97M-V": 4.98}, "agreement": "The 4 methods with dispersion agree on the sign, and span 1.00 eV, or 20% of r²SCAN+rVV10's value. RPBE, without dispersion, has the same sign as r²SCAN+rVV10."}, {"quantity": "energy for the atom to leave as its plain halide", "definition": "[the starting surface] → [the surface without its In atom and 3 F] + InF₃", "eV": {"r²SCAN+rVV10": 4.86, "HSE06-D3(BJ)": 4.41, "rev-vdW-DF2": 3.85, "RPBE": 2.49, "ωB97M-V": 4.68}, "agreement": "The 4 methods with dispersion agree on the sign, and span 1.01 eV, or 21% of r²SCAN+rVV10's value. RPBE, without dispersion, has the same sign as r²SCAN+rVV10."}, {"quantity": "energy of the whole removal from this site", "definition": "[the starting surface] + 2 H₂O → [the surface without its In atom and 3 F] + InF(OH)₂ + 2 HF", "eV": {"r²SCAN+rVV10": 5.37, "HSE06-D3(BJ)": 4.87, "rev-vdW-DF2": 4.28, "RPBE": 3.01, "ωB97M-V": 5.17}, "agreement": "The 4 methods with dispersion agree on the sign, and span 1.09 eV, or 20% of r²SCAN+rVV10's value. RPBE, without dispersion, has the same sign as r²SCAN+rVV10."}, {"quantity": "energy of the whole removal from the bulk crystal", "definition": "[one In atom's share of the bulk crystal] + 2 H₂O → InF(OH)₂ + 2 HF", "eV": {"r²SCAN+rVV10": 4.18, "HSE06-D3(BJ)": 3.79, "rev-vdW-DF2": 3.37, "RPBE": 2.46, "ωB97M-V": 4.01}, "agreement": "The 4 methods with dispersion agree on the sign, and span 0.81 eV, or 19% of r²SCAN+rVV10's value. RPBE, without dispersion, has the same sign as r²SCAN+rVV10."}], "notes": ["With 1 OH, 1 OH lies under the surface, and no way there was calculated. So that state's energy isn't that of binding on top.", "With 2 OH, 1 OH lies under the surface, and no way there was calculated. So that state's energy isn't that of binding on top."], "states": {"about": "All of these are r²SCAN+rVV10's, unless a key names another method. An atom's number is its place in the cell, and a bonded neighbour is any atom within about 1.3 times the sum of the covalent radii. A slab's gap and edges are those of the whole thin slab at its k-points, surface states and underside included, so they aren't the material's own. Where a molecule has no bound empty level, its LUMO is a state of its box. The dipole is the whole cell's, and is positive where its positive end is on top. Numbers differ from state to state. Positions are those of the reacting atom, its ligands and their bonded neighbours, or of the atoms around a vacancy, with the vacuum along +z.", "each": [{"state": "the starting surface", "formula": "In₂₄F₇₂", "bonded_neighbours_Å": {"In22": "F41 2.08, F42 2.08, F74 2.09, F86 2.09, F88 2.10, F91 2.13"}, "bonds_that_tie_it_to_the_surface_Å": {"In22": [2.08, 2.08, 2.09, 2.09, 2.1, 2.13]}, "bader_charges_e": {"In22": 2.23}, "gap_eV": {"r²SCAN+rVV10": 4.75, "HSE06-D3(BJ)": 6.19}, "band_edges_from_the_vacuum_eV": {"r²SCAN+rVV10": {"highest_filled": -9.62, "lowest_empty": -4.87}, "HSE06-D3(BJ)": {"highest_filled": -10.73, "lowest_empty": -4.55}}, "dipole_e_Å": -0.01, "positions_Å": "In22 2.01 -0.08 14.93; F41 0.46 1.10 15.64; F42 1.37 0.62 13.08; F74 3.32 1.38 15.64; F86 3.42 -1.03 13.72; F88 0.45 -1.48 14.90; F91 3.22 -1.28 16.20"}, {"state": "the surface with 1 OH on its In atom and 1 F fewer", "formula": "In₂₄HOF₇₁", "other_starts_relaxed_by_dft_lie_higher_by_eV": [0.09, 0.09], "bonded_neighbours_Å": {"In22": "O96 2.08, F73 2.10, F85 2.11, F87 2.11, F41 2.11, F90 2.13"}, "bonds_that_tie_it_to_the_surface_Å": {"In22": [2.1, 2.11, 2.11, 2.11, 2.13]}, "ligands'_bonds_to_metal_atoms_Å": ["OH: O96–In8 2.10, O96–In22 2.08"], "rise_from_its_starting_place_Å": -0.05, "bader_charges_e": {"In22": 2.2, "O96": -1.25, "sum over the ligands": -0.62}, "gap_eV": {"r²SCAN+rVV10": 3.71, "HSE06-D3(BJ)": 5.01}, "dipole_e_Å": 0.0}, {"state": "the surface with 2 OH on its In atom and 2 F fewer", "formula": "In₂₄H₂O₂F₇₀", "other_starts_relaxed_by_dft_lie_higher_by_eV": [0.01, 0.07], "bonded_neighbours_Å": {"In22": "F73 2.09, F85 2.12, F41 2.12, F89 2.20, O95 2.09, O97 2.11"}, "bonds_that_tie_it_to_the_surface_Å": {"In22": [2.09, 2.12, 2.12, 2.2]}, "ligands'_bonds_to_metal_atoms_Å": ["OH: O95–In8 2.10, O95–In22 2.09", "OH: O97–In22 2.11, O97–In23 2.12"], "rise_from_its_starting_place_Å": -0.03, "bader_charges_e": {"In22": 2.16, "O95": -1.25, "O97": -1.24, "sum over the ligands": -1.25}, "gap_eV": {"r²SCAN+rVV10": 3.68, "HSE06-D3(BJ)": 4.98}, "band_edges_from_the_vacuum_eV": {"r²SCAN+rVV10": {"highest_filled": -8.52, "lowest_empty": -4.84}, "HSE06-D3(BJ)": {"highest_filled": -9.5, "lowest_empty": -4.52}}, "dipole_e_Å": 0.0, "positions_Å": "In8 1.23 0.00 11.12; In22 1.97 -0.06 14.90; In23 -1.34 -2.46 14.91; F41 0.37 1.10 15.69; F73 3.27 1.40 15.65; F85 3.40 -1.05 13.69; F89 3.30 -1.26 16.18; O95 1.40 0.76 13.06; H96 1.38 1.73 13.04; O97 0.59 -1.63 15.13; H98 1.12 -2.39 15.41"}, {"state": "H₂O", "formula": "H₂O", "bonded_neighbours_Å": {"H1": "O2 0.96"}, "bader_charges_e": {"H1": 0.57, "O2": -1.14}}, {"state": "HF", "formula": "HF", "bonded_neighbours_Å": {"H1": "F2 0.92"}, "bader_charges_e": {"H1": 0.72, "F2": -0.72}}, {"state": "the surface without its In atom and 3 F", "formula": "In₂₃F₆₉", "other_starts_relaxed_by_dft_lie_higher_by_eV": [0.22, 0.49, 0.71, 0.75], "bonded_neighbours_Å": {"F41": "In21 2.05, In8 2.10", "In21": "F40 1.93, F34 2.05, F41 2.05, F81 2.09, F69 2.09", "F40": "In21 1.93", "F84": "In9 2.07, In23 2.17", "F72": "In20 2.10, In17 2.14", "In23": "F59 2.07, F75 2.09, F68 2.10, F87 2.10, F74 2.15, F84 2.17", "F87": "In23 2.10, In9 2.14", "In9": "F84 2.07, F77 2.09, F82 2.10, F88 2.10, F43 2.10, F87 2.14"}, "gap_eV": {"r²SCAN+rVV10": 3.93, "HSE06-D3(BJ)": 5.39}, "dipole_e_Å": -0.36, "positions_Å": "In9 -5.19 -0.58 14.92; In21 -0.12 1.24 14.42; In23 -7.16 -3.26 14.96; F40 -0.06 1.31 16.34; F41 1.30 0.51 13.12; F72 3.00 3.24 15.85; F84 -6.94 -1.30 14.07; F87 -6.02 -2.05 16.24"}, {"state": "InF(OH)₂", "formula": "InH₂O₂F", "other_starts_relaxed_by_dft_lie_higher_by_eV": [0.08], "bonded_neighbours_Å": {"In1": "F2 1.96, O5 1.96, O3 1.96"}, "bader_charges_e": {"In1": 1.88, "F2": -0.73, "O3": -1.14, "O5": -1.14}, "homo_lumo_gap_eV": {"r²SCAN+rVV10": 4.73, "HSE06-D3(BJ)": 5.92}, "positions_Å": "In1 8.02 7.47 8.47; F2 8.33 9.39 8.20; O3 6.87 6.58 7.15; H4 6.57 7.22 6.49; O5 8.90 6.67 10.03; H6 9.41 7.34 10.51"}, {"state": "InF₃", "formula": "InF₃", "bonded_neighbours_Å": {"In1": "F4 1.92, F3 1.92, F2 1.92"}, "bader_charges_e": {"In1": 2.05, "F4": -0.68}}]}, "run_times": ["r²SCAN+rVV10 relaxation in our DFT code, with the learned potential PET-MAD choosing the steps, 17 runs (92 to 98 atoms): 27 to 158 s each on 16 vCPUs (AMD EPYC, AMD EPYC 9755, Intel Xeon).", "r²SCAN+rVV10 single point in our DFT code, with a search for lower electronic states, 17 runs (92 to 98 atoms): 34 to 104 s each on 16 vCPUs (AMD EPYC, AMD EPYC 9755, Intel Xeon, Intel Xeon 6975P-C).", "search for low forms with the learned potential PET-MAD and D3(BJ), 7 runs (92 to 98 atoms): 786 to 2,732 s each on 16 vCPUs (AMD EPYC).", "search for low forms with the learned potential PET-MAD and D3(BJ) (96 atoms): 1,426 s on 32 vCPUs (AMD EPYC).", "rev-vdW-DF2 single point in our DFT code, with a search for lower electronic states, 5 runs (92 to 98 atoms): 29 to 76 s each on 16 vCPUs (AMD EPYC, AMD EPYC 9755, Intel Xeon).", "RPBE single point in our DFT code, with a search for lower electronic states, 5 runs (92 to 98 atoms): 19 to 54 s each on 16 vCPUs (AMD EPYC, AMD EPYC 9755, Intel Xeon 6975P-C).", "HSE06-D3(BJ) single point in our DFT code, with a search for lower electronic states, 2 runs (92 to 96 atoms): 15 s each on one H200.", "ωB97M-V single point in our DFT code, with a search for lower electronic states, 2 runs (92 to 96 atoms): 20 to 52 s each on one H200.", "HSE06-D3(BJ) single point in our DFT code, with a search for lower electronic states, 2 runs (97 to 98 atoms): 222 to 342 s each on 16 vCPUs (AMD EPYC 9755, Intel Xeon).", "ωB97M-V single point in our DFT code, with a search for lower electronic states, 2 runs (97 to 98 atoms): 1,071 to 1,433 s each on 16 vCPUs (AMD EPYC 9755, Intel Xeon).", "search for a molecule's low forms with the learned potential OrbMol-v2, 4 runs (2 to 6 atoms): 8 to 20 s each on 8 vCPUs (AMD EPYC).", "r²SCAN+rVV10 relaxation of a molecule in our DFT code, with the learned potential OrbMol-v2 choosing the steps, 5 runs (2 to 6 atoms): 12 to 28 s each on 16 vCPUs (AMD EPYC).", "r²SCAN+rVV10 single point of a molecule in our DFT code, with a search for lower electronic states, 5 runs (2 to 6 atoms): 32 to 62 s each on 8 vCPUs (AMD EPYC, AMD EPYC 9755).", "rev-vdW-DF2 single point of a molecule in our DFT code, with a search for lower electronic states, 4 runs (2 to 6 atoms): 18 to 47 s each on 8 vCPUs (AMD EPYC, AMD EPYC 9755).", "RPBE single point of a molecule in our DFT code, with a search for lower electronic states, 4 runs (2 to 6 atoms): 9 to 20 s each on 8 vCPUs (AMD EPYC, AMD EPYC 9755).", "HSE06-D3(BJ) single point of a molecule in our DFT code, with a search for lower electronic states, 4 runs (2 to 6 atoms): 19 to 55 s each on 8 vCPUs (AMD EPYC, AMD EPYC 9755).", "ωB97M-V single point of a molecule in our DFT code, with a search for lower electronic states, 3 runs (2 to 4 atoms): 58 to 66 s each on 8 vCPUs (AMD EPYC).", "HSE06-D3(BJ) single point in our DFT code, with a search for lower electronic states (92 atoms): 12 s on one H100.", "ωB97M-V single point in our DFT code, with a search for lower electronic states (92 atoms): 25 s on one H100.", "a run of our DFT code that needed more memory (6 atoms): 77 s on 8 vCPUs (AMD EPYC 9755).", "ωB97M-V single point of a molecule in our DFT code, with a search for lower electronic states (6 atoms): 149 s on 16 vCPUs (AMD EPYC 9755).", "r²SCAN+rVV10 single point of the bulk crystal in our DFT code, with a search for lower electronic states (8 atoms): 4 s on 16 vCPUs (AMD EPYC).", "rev-vdW-DF2 single point of the bulk crystal in our DFT code, with a search for lower electronic states (8 atoms): 5 s on 16 vCPUs (AMD EPYC).", "RPBE single point of the bulk crystal in our DFT code, with a search for lower electronic states (8 atoms): 4 s on 16 vCPUs (AMD EPYC).", "HSE06-D3(BJ) single point of the bulk crystal in our DFT code, with a search for lower electronic states (8 atoms): 83 s on 16 vCPUs (AMD EPYC).", "ωB97M-V single point of the bulk crystal in our DFT code, with a search for lower electronic states (8 atoms): 22 s on one H200."]}